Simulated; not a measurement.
{"formula": "Sr3Ga4O9", "space_group": "P-1", "property": "point defect", "of": {"defect": "Mg on Ga's site", "site": ["Ga", "2i", 0.3906, 0.1709, 0.8006]}, "method": {"name": "HSE06 supercell at one k-point, with the atoms relaxed from where r²SCAN left them after a search in PBEsol, and corrected for its size, with r²SCAN's changes of energy in a larger supercell of 256 atoms", "program": "VASP 6.6.1, with our DFT code for the band gap and the permittivities, and pydefect 0.10.1 for the correction", "known_error": "Only two deep acceptors' levels were checked, which were 0.06 and 0.13 eV deeper than measured; it binds localised holes less deeply than our study in r²SCAN, by up to 2 eV in the widest gaps; those tests had no larger supercell and no relaxation in the hybrid."}, "notes": ["This Mg has no valence electron left to give once the defect's charge is −1, so at +1 the further holes are on the host's atoms. Only the nearest neighbours are listed, so longer bonds may be left out. An element's sites are numbered in the order in which the structure lists them.", "The remaining notes are on the crystal's structure and ground state.", "The gap in r²SCAN is typically 20 to 30% too narrow, by our tests."], "caution": "Some of these results are doubtful; see the notes after them.", "values": {"host_band_gap_eV": 4.69, "stable_charges": [1, 0, -1], "further_charges_may_be_stable": true, "transition_levels": [{"charges": "+1/0", "above_valence_band_eV": 0.79, "below_conduction_band_eV": 3.9}, {"charges": "0/-1", "above_valence_band_eV": 0.96, "below_conduction_band_eV": 3.73}], "capture_of_a_carrier": {"charge_before": 0, "captures": "electron", "zero_phonon_line_eV": 3.73, "relaxation_energy_eV": 1.38, "mean_phonon_energy_meV": 43, "huang_rhys_factor": 32.0, "classical_barrier_to_nonradiative_capture_eV": 0.99, "emission_peak_if_radiative_eV": 2.35, "emission_width_at_300_K_eV": 0.7}}, "structure": {"cell": {"a": 6.752, "b": 8.037, "c": 9.721, "alpha": 85.1, "beta": 72.56, "gamma": 74.36}, "sites": [["Sr", "2i", 0.0587, 0.0521, 0.1889], ["Sr", "2i", 0.1855, 0.5684, 0.177], ["Sr", "2i", 0.3132, 0.2148, 0.4605], ["Ga", "2i", 0.2511, 0.7496, 0.4434], ["Ga", "2i", 0.3355, 0.5515, 0.7336], ["Ga", "2i", 0.3906, 0.1709, 0.8006], ["Ga", "2i", 0.4388, 0.8055, 0.919], ["O", "2i", 0.0195, 0.8168, 0.3761], ["O", "2i", 0.206, 0.3734, 0.7632], ["O", "2i", 0.2171, 0.7409, 0.6383], ["O", "2i", 0.2425, 0.0155, 0.8984], ["O", "2i", 0.292, 0.2423, 0.2027], ["O", "2i", 0.3016, 0.6359, 0.9123], ["O", "2i", 0.377, 0.5223, 0.371], ["O", "2i", 0.4104, 0.801, 0.1143], ["O", "2i", 0.4368, 0.8973, 0.3849]], "relaxed_in": "r²SCAN", "starting_structure": "a calculated one from the Materials Project"}, "ground_state": {"method": "r²SCAN", "program": "our DFT code", "energy_above_hull_meV_per_atom": 0, "magnetic_order": "none"}, "notes_on_the_results": {"notes": ["Charges from +1 to −1 were calculated, in a supercell of 96 atoms whose images lie 11.8 Å apart. There, at one mean-value k-point, away from Γ, VASP relaxed 59 defect structures with PBEsol, and then, with r²SCAN, the best at each charge that the defect held. A relaxation stops, often at its first step in the second functional, once it is predicted to gain under 4 meV more in the first or 8 meV in the second, and that gain is counted. One that runs out of steps may have up to 50 meV left. The size correction (after Kumagai and Oba) uses a static permittivity of 8.3 to 10.1 by axis. Each of three sites of Ga had its own search through the charges. The numbers here are for the site Ga3, on which the defect costs least in r²SCAN, to within 0.05 eV, at a charge of 0. Of the four sites that Ga has, only three were calculated.", "VASP then relaxed the perfect cell and four of the defect's structures in HSE06, on the same lattice. The perfect cell's atoms moved by up to 0.03 Å, which gained 0.06 eV, and the defect's structures were given the same moves beforehand. The valence-band top is the perfect cell's highest level, moved by r²SCAN's step from its k-point to the true top. The gap of 4.69 eV is HSE06's by our DFT code on r²SCAN's structure, plus the 0.05 eV by which relaxing widened it at the cell's k-point.", "With r²SCAN, VASP also relaxed the states that are stable or nearly so in a larger supercell, of 256 atoms whose images lie 15.7 Å apart, and corrected them likewise. That changed their energies by 0.00 eV at +1, +0.02 eV at 0 and 0.00 eV at −1. HSE06 wasn't run in that cell, and its energies at those charges are given the same changes.", "As the Fermi level rises through the gap, the defect's charge goes from +1 to 0, then −1. (+1/0) lies 0.79 eV above the valence-band top and 3.90 eV below the conduction-band bottom. (0/−1) lies 0.96 eV above the valence-band top and 3.73 eV below the conduction-band bottom.", "Counting from the valence-band top, the study from r²SCAN's energies, in HSE06's gap of 4.64 eV on r²SCAN's structure, has (0/−1) at 1.53 eV. That study's energy at a charge of 0 isn't plain r²SCAN's, whose self-interaction tends to spread a carrier. The trapped hole's energy is taken from its orbital, as calculated in the same structure without that carrier.", "At a charge of −1, it has 4 O at 1.94 to 1.96 Å, where Ga had 4 O at 1.83 to 1.86 Å. At a charge of 0, with one unpaired electron and 87% of the atoms' spin on one O, it has 4 O at 1.93 to 1.97 Å, where Ga had 4 O at 1.83 to 1.86 Å. At a charge of +1, it has 4 O at 1.86 to 2.00 Å, where Ga had 4 O at 1.83 to 1.86 Å, and lies 0.4 Å off the site, and one O atom has moved 1.0 Å off its site, and two O have formed a bond of 1.50 Å.", "The defect's own relaxation in HSE06 gained 0.04 eV at +1, 0.03 eV at 0 and 0.02 eV at −1. With self-interaction taken out, the study in r²SCAN traps a hole 1.53 eV from the valence-band top, at a charge of 0. Methods can differ by half an eV or more on such a carrier, even on one structure.", "At a charge of 0 the defect can capture an electron from the conduction-band bottom, which frees 3.73 eV. The atoms then move, by 4.7 amu^½ Å in mass-weighted distance, and give 1.38 eV to phonons, so the emission peaks at 2.35 eV. Of that relaxation, 0.30 eV is the correction for the cell's size, mostly for the ions' polarisation beyond it. The motion and its forces are only those within the cell. By the forces that set off that motion, the phonons' mean energy is 43 meV, and so the Huang–Rhys factor is 32. That makes the band 0.58 eV wide at half its height in the cold, and 0.70 eV at 300 K. The two states' parabolas cross 0.99 eV up, which is the classical barrier to capture without light. Any error in HSE06's gap passes into these energies. Stiff modes rule the phonons' mean energy, so the Huang–Rhys factor is a lower bound. In our one test, HSE06 put the emission of C in GaN 0.6 eV too low.", "The levels on the other sites are only for information, and are from r²SCAN's energies in the first supercell, counted from HSE06's valence-band top. On Ga2 it costs 0.19 eV more in mid-gap, and has (+1/0) at 1.00 eV; (0/−1) at 1.01 eV. On Ga1 it costs 0.33 eV more in mid-gap, and has (+1/0) at 1.05 eV; (0/−1) at 1.49 eV.", "No starting structure put a second hole into the first one's distortion, so a state with two may lie lower than any here, which would deepen its level or add one.", "The charge 0 is stable by only 0.08 eV, which is within this method's error, so it may not be stable at all. In the study in r²SCAN, the last hole at a charge of +1 is bound hardly more deeply, if at all, than one that traps itself in the perfect crystal, which gains 1.07 eV with its self-interaction avoided. So it may belong or pass to the host, and that charge may not be stable. HSE06 often makes so wide a gap too narrow, by a few tenths of an eV or, in the widest, by over 2 eV, so levels may lie further from one edge or both than is given, and one just inside the true gap may be missed."]}, "run_times": {"this_property": ["Our DFT code, r²SCAN single point (32 atoms, 24 k-points): 13 s on 4 vCPUs (Intel Xeon 6975P-C).", "Our DFT code, HSE06 single point with band energies (32 atoms, 12 k-points, bands at 7 k-points): 5.2 min on 16 vCPUs (AMD EPYC).", "Our DFT code, r²SCAN single point with band energies (32 atoms, 60 k-points, bands at 4 k-points): 36 s on 4 vCPUs (AMD EPYC 9R45).", "Our DFT code, r²SCAN DFPT Γ-point phonons, permittivity and Born charges with their ground state (32 atoms, 24 k-points, further k-points of its own for the field's response): 2.4 min on 16 vCPUs (AMD EPYC).", "pydefect, finite-size charge corrections, 69 runs: 2 to 5 s each on 4 vCPUs, summing to 3.1 min.", "Its runs, timed or not, include those on the perfect crystal, and the semilocal search for the defect's structures."]}}